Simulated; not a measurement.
{"formula": "Rb2LaNpSe4", "space_group": "P2/m", "property": "refractive index and optical absorption", "method": {"name": "r²SCAN+rVV10 by independent particles, moved to HSE06's gap, without excitons, local fields, phonons or spin–orbit coupling", "program": "dft", "known_error": "We have no test on magnets, and in our tests on 54 other crystals with direct gaps over 1.2 eV, it missed the refractive index measured below the gap by 3% on average."}, "notes": ["Spin–orbit coupling, which is left out, splits a partly filled f shell, and may change the gap and this spectrum markedly.", "The onsets share the error of HSE06's gap. We have no test on such magnets, and in our tests on four magnetic dioxides of actinides HSE06 missed the measured gap by 0.3 eV on average.", "The remaining notes are on the crystal's structure and ground state.", "A partly filled 5f shell has several states in r²SCAN, and a calculation can end in one that is up to 0.1 eV per atom above the lowest, with another gap and another ranking of the magnetic orders.", "The ground state's moments on neptunium are the spins alone, without the orbital moments that spin–orbit coupling brings. The real moments on neptunium, and their order, may be quite different, or they may vanish.", "r²SCAN puts the filled 5f levels of neptunium too high and the empty ones too low, so the real gap may be much wider than r²SCAN's.", "With spin–orbit coupling a gap in r²SCAN+rVV10 is usually too narrow, so it needn't be nearer the real one than the gap without.", "r²SCAN+rVV10 can choose the wrong magnetic order, or give one to a crystal that really has none."], "caution": "Some of these results are doubtful; see the notes after them.", "values": {"refractive_index_at_long_wavelengths": 2.28, "electronic_permittivity": 5.19, "refractive_index_at_589_nm": 2.47, "refractive_index_at_589_nm_by_polarisation": {"perpendicular to the ab plane": 2.23, "along b": 2.59, "along a": 2.58}, "birefringence_at_long_wavelengths": 0.243, "birefringence_at_589_nm": 0.365, "abbe_number": null, "onset_of_direct_absorption_at_1_per_μm_eV": 1.89, "onset_above_band_gap_eV": 0.01, "onset_of_direct_absorption_at_10_per_μm_eV": 2.69, "direct_absorption_at_589_nm_per_μm": 2.7, "efficiency_of_an_ideal_solar_cell_0.5_μm_thick_by_direct_absorption_percent": 24.1}, "structure": {"cell": {"a": 7.601, "b": 4.388, "c": 8.271, "beta": 107.82}, "sites": [["Rb", "1a", 0, 0, 0], ["Rb", "1e", 0.5, 0.5, 0], ["La", "1f", 0, 0.5, 0.5], ["Np", "1g", 0.5, 0, 0.5], ["Se", "2m", 0.2395, 0, 0.7042], ["Se", "2n", 0.2709, 0.5, 0.2985]], "relaxed_in": "r²SCAN+rVV10", "starting_structure": "a calculated one from the Alexandria database"}, "ground_state": {"method": "r²SCAN+rVV10", "program": "dft", "energy_above_hull_meV_per_atom": 1, "magnetic_order": "antiferromagnetic", "kind_of_order_is_decided_in_this_method": false}, "notes_on_the_results": {"notes": ["Every transition is moved up by 0.90 eV, which makes the least direct gap 1.88 eV, as in HSE06. That is also its band gap. The spectrum's run in the DFT code moved the transitions up by 0.79 eV, and our own script moved them from there to HSE06's direct gap, keeping their dipoles and finding the change in ε₁ by the Kramers–Kronig relation.", "The transition across r²SCAN+rVV10's least direct gap is weak: its Kane energy 2|p|²/m is 0.51 eV, as a mean over polarisations. The first transition at that point whose mean Kane energy is 1 eV or more lies 2.18 eV higher.", "Some polarisation reaches 1 per μm at 1.88 eV, and at 2.61 eV all of them do, a spread of 0.72 eV. The first polarisation lies along b and the last nearly perpendicular to the ab plane, 90° apart.", "Up to 9 eV, the mean ε₂, smoothed by 0.1 eV, has peaks of 2.3 at 2.8 eV, 6.1 at 5.3 eV and 7.1 at 7.7 eV.", "Light of 589 nm lies above the direct gap, so the index there is the real part of a complex one, which we haven't tested and which can change fast with the wavelength. The mean index rises by 0.0709 from 656 to 486 nm, for an Abbe number of 20.7, which doesn't count, since the crystal absorbs at or near those wavelengths.", "The mean indices, the absorption, its onsets and the efficiency are from n and k averaged over the three principal polarisations, whose permittivities are the eigenvalues of the complex tensor. The electronic permittivity is the mean of those eigenvalues in the static limit, and so needn't be the mean index squared. At 589 nm the three polarisations have indices of 2.23, 2.58 and 2.59, and coefficients 4πk/λ of 0.02, 0.01 and 8.1 per μm. The onsets that are given for single polarisations are for linear ones, which needn't be these. Where the polarisations differ much, a real film or powder can be far from their mean, depending on its grains' size and orientation.", "Sunlight (AM1.5G) offers 17.4 mA/cm² above the band gap of 1.88 eV, of which a film 500 nm thick on a mirror, with no reflection at its front, absorbs 16.6. With only the radiative loss of a perfect absorber with that gap, a film's efficiency would be 24.1%.", "In a magnet one shift for all transitions is crude, and those within an ion's own shell, which colour many such crystals, are missing. With Np, spin–orbit coupling could lower the edge by anything from almost nothing to about 1.2 eV, and no value from this spectrum is corrected for that. If p, d or f levels of Np form a band edge, spin–orbit coupling mixes them, which can brighten a weak or forbidden transition, though not one that parity forbids, and can shrink the spread between polarisations. r²SCAN+rVV10 misplaces the f levels of La and Np, so the transitions from or to them are unreliable.", "The HSE06 gap to which the spectrum is moved is itself unsure. Another state of the electrons lies only 0.4 meV per atom above the one that is taken, and has a gap of about 1.8 eV, so the shift hangs on a very small difference in energy.", "The remaining notes are on the crystal's structure and ground state.", "The magnetic order is undecided, since the lowest states are too close to rank with confidence.", "The gap depends on the order: in r²SCAN+rVV10 and on the same k-points, another state, with a net moment of 4.0 μB per formula unit, has a gap that is 0.16 eV narrower."]}, "run_times": {"this_property": ["HSE06 single point with band energies (16 atoms, 18 k-points, bands at 6 k-points, spin-polarised): 38 min on 16 vCPUs (Intel Xeon).", "HSE06 single point with band energies (16 atoms, 18 k-points, bands at 6 k-points, spin-polarised): 9.5 min on 32 vCPUs (Intel Xeon).", "PBEsol+U single point, with its SCF unconverged (16 atoms, 6 k-points, spin-polarised): 37 s on 4 vCPUs (AMD EPYC).", "PBEsol+U single point, 2 runs (16 atoms, 6 k-points, spin-polarised): 21 s to 4.7 min each on 4 vCPUs (Intel Xeon).", "PBEsol+U search for the lowest filling of the orbitals (16 atoms, 6 k-points, spin-polarised, light settings): 3.0 min on 4 vCPUs (Intel Xeon).", "r²SCAN+rVV10 single point with independent-particle optics, 2 runs (16 atoms, 72 k-points, spin-polarised): 1.9 min (1 k-point for the optics, 75 empty bands) and 44 min (139 empty bands, k·p interpolation between the k-points) on 16 vCPUs (Intel Xeon).", "Together these used 28 vCPU-hours.", "Of these, the runs added for an absorption spectrum (methods run: r²SCAN+rVV10) used 12 vCPU-hours.", "A calculation may also rest on runs that weren't added for it."]}}